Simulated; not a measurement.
{"formula": "HoS", "space_group": "Fm-3m", "property": "orbital make-up of the electronic states", "method": {"name": "r²SCAN, with Löwdin's projections of the states", "program": "our DFT code", "known_error": "In our tests on 61 crystals, our DFT code and VASP agreed within 0.05 eV on a centre and 1 point on a share nine times in ten, but another choice of orbitals often changes a share by 10 to 60% of itself, and typically moves a centre by 0.1 eV, or by 0.3 for an early metal's d and 0.7 for a metal's p."}, "notes": ["Our DFT code projects the states on free atoms' orbitals, made orthogonal by Löwdin's method, and our own script averages over energy, so counts and shares are approximate.", "A shell's centre is the mean energy of the middle 80% of its filled states, over all its element's atoms, and its marks are the means around their 10% and 90% points. Its count includes its share of the bonds, so a formally empty shell has one too.", "Energies are from the Fermi level, and states are counted down to −17 eV. A shell may have gaps between its marks, so its centre is a mean and needn't be a level. Weight in a distant band can pull a mark far out, and the centre too.", "Densities of states are of both spins, and are converged to about 5%, except beside narrow peaks and in dips. Those at the Fermi level are averaged over about 0.1 eV, so beside a steep edge they take in its tail.", "The rest of the states lies in shells that aren't named, such as most elements' outer s, or in no orbital, as between the atoms. Most metals' empty p shells aren't projected on, so their neighbours' counts and shares take in part of that weight.", "The d shell of Ho is wide enough to take in part of the neighbours' states, so its weight in the filled states and at the Fermi level can be too high.", "The remaining notes are on the crystal's structure and ground state.", "Ho is calculated as trivalent, with its 4f electrons held in the core, so their moment and levels are left out. Its PAW file is pslibrary's, regenerated with an added f projector that was set by agreement with VASP."], "values": {"filled_shells": {"Ho 5d": {"electrons_per_atom": 2.3, "centre_eV": null, "lower_mark_eV": null, "upper_mark_eV": -0.4}, "S 3p": {"electrons_per_atom": 4.6, "centre_eV": -5.72, "lower_mark_eV": -7.0, "upper_mark_eV": -4.7}}, "states_at_the_fermi_level_per_eV_per_atom": 0.42, "mean_states_per_eV_per_atom_in_ranges_from_the_fermi_level": {"−1.5 to 0 eV": 0.27, "−0.3 to 0 eV": 0.4, "0 to 0.3 eV": 0.43, "0 to 1.5 eV": 0.52}, "shares_at_the_fermi_level_percent": {"Ho 5d": 81, "S 3p": 9, "the rest": 10}, "states_at_the_fermi_level_per_eV_per_atom_of_its_element": {"Ho 5d": 0.68, "S 3p": 0.077}}, "structure": {"cell": {"a": 5.47}, "sites": [["Ho", "4a", 0, 0, 0], ["S", "4b", 0.5, 0.5, 0.5]], "relaxed_in": "r²SCAN", "starting_structure": "a measured one from the Crystallography Open Database"}, "ground_state": {"method": "r²SCAN", "program": "our DFT code", "energy_above_hull_meV_per_atom": 0, "magnetic_order_without_4f_moments": "none"}, "notes_on_the_results": {"notes": ["Part of Ho 5d lies far down, among the s bands, which pull its lower mark down to −12.2 eV, and can pull its centre too, which comes out at −4.48 eV, so neither is given as a value.", "Within 1.5 eV of the Fermi level the density of states, per eV and atom and averaged over about 0.1 eV, is highest (0.69) at the upper end of that range. Within 1.5 eV of the Fermi level it is lowest (0.16) at the lower end of that range."]}, "run_times": {"this_property": ["Our DFT code, r²SCAN single point with density of states (2 atoms, 11×11×11 k-mesh, 21×21×21 k-mesh for the density of states): 5 s on 4 vCPUs (AMD EPYC)."]}}